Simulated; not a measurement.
{"film": "amorphous In–Ga–Zn oxide (In:Ga:Zn = 2:1:1)", "defect": "one F in place of an O", "series": "F atoms in place of O in amorphous In–Ga–Zn oxide (In:Ga:Zn = 2:1:1), from site to site", "method": "Plane-wave PAW DFT in our DFT code, at the one k-point (¼, ¼, ¼) and at the film's own fixed lattice. r²SCAN found the structures, with the middle of a smooth cutoff at 330 eV in the searches and then at 540 eV. HSE06, DD-PBE0 and HISS are single points at those structures, at 510 eV. DD-PBE0 has 1/ε∞ = 0.267 of exact exchange, by the film's calculated ε∞, and HISS is a double range-separated hybrid. An even number of electrons was relaxed without spin, and then tested for a lower magnetic state in r²SCAN, but not in the hybrids. \"HSE06, relaxed\" is no single point, but has each structure converged again in HSE06. At each charge DFT relaxed starting structures about the site. Where a first round of those gave a form of the wanted sort, with an even number of electrons, a learned potential proposed more. The lowest form of that sort was taken, which needn't be the lowest in the cell. Where hops were searched, it then settled, step by step, into any lower minimum that it reaches with its charge kept, either over less than 0.2 eV or, if that minimum is no hop away, by a way no higher than its lowest hop. The film wasn't annealed about it. At +1 it's the ion F⁻ at the chosen O's site, or within 2.5 Å of it. At −1, r²SCAN searched for a form that traps two further electrons on metals, of which one lies within 4.2 Å of that site or of the ion. Where there is none, or the level (+1/−1) lies over the conduction edge, it's a shallow donor as far as this search shows, and any such trap is at most metastable. Its starts had the ion at or beside its site, so that form and level are for an ion that has had no time to diffuse away. Parting into a neutral vacancy and a distant ion is often lower, and is estimated apart, where both were calculated. That adds the vacancy's formation energy to that of the added ion that is its cell's lowest in r²SCAN, with no interaction or barrier. Charge 0 wasn't searched, since all three traps of one electron that we tested gave it to the band in a larger cell. A formation energy has the Fermi level at the same method's conduction edge, counts F from ½F₂ and O from ½O₂ at rest, and has Kumagai and Oba's correction for a charge's images. A level (q/q′) is the Fermi level at which those charges' lowest forms tie. Unless they say otherwise, levels are counted from the same method's conduction edge in the perfect cell, with its atoms at rest, so a positive one is in the band. The valence edge is that cell's highest filled level, and a level under it means that the holes would rather be in the band. Two charges' forms may lie at different places, and what is calculated from both then includes the energy of that move. The edges are from a 2×2×2 mesh through Γ. Electrons that spread over more than a quarter of the atoms are the band's, and give no value. Atoms' charges and spins, lengths and harmonic wavenumbers are r²SCAN's, the last with all but the defect's own atoms held. A free energy adds the ideal gases, those atoms' modes and an O₂'s spin states, less the chosen O's three modes for each O of the film that those atoms include or replace, and no other change in the film's vibrations or edges. To see whether the glass itself had relaxed, each of r²SCAN's forms was undone and relaxed, which can miss a gain. A form one hop away wasn't, and may include one. It's the end of a hop that was recorded, and others may end lower. In, Ga and Zn count as bonded to O, F or N within 2.65, 2.35 and 2.5 Å, and to Cl within 0.35 more. Two anions are bonded within 2.1 Å, or 2.3 with Cl. A metal's count of O leaves out an added O₂. Its bond to O is broken or made if it passes that length by 0.15 Å on both sides. Coordinates are in Å from the middle of the defect's anions, or from the O that has most of a lone hole, as are a form's distances to the chosen site and to other forms. The film's change leaves out any atom that is added or taken out, with its bonds.", "film's_making": "The film is modelled by 8 cubic, periodic and stoichiometric cells of 171 atoms, with no surface and no hydrogen of their own. A learned potential cooled each from a melt, at 10 K/ps from 1,900 to 700 K, at no pressure. r²SCAN relaxed the cells to zero pressure, though a cube keeps a shear stress of about 1 GPa, and aged them: it put a vacancy (neutral, and +2) or a proton at each O, or a hydride beside each metal atom, relaxed, undid that and relaxed again, and kept any form that was over 0.04 eV lower with no O–O or metal–metal bond. A wider search can still find lower ones. A sputtered or ALD film isn't made so, and its structure may differ.", "known_errors": "At 30 sites of ten such defects in three compositions, r²SCAN's search was repeated with up to twice the starts and other random shakes. Of their 55 forms, 51 kept their energy within 0.05 eV. The other four differed by 0.3 to 0.5 eV (20 to 35% of r²SCAN's mean gap), two each way, so a search can miss a lower form. The two that fell were among the five traps beside F or Cl, so the level (+1/−1) may well be too high, there by 0.15 eV. In cells four times as large, relaxed again in r²SCAN at the lower cutoff and with no new search, 55 formation energies moved by 0.13 eV, and 39 levels by 0.12 (root mean squares; both about 9% of that gap). Those of charged added O, of two holes and of two trapped electrons moved by up to 0.5. At the same structures, 16 r²SCAN levels differed in VASP by 0.04 eV, and 47 formation energies by 0.08 (root mean squares; 3 and 6% of that gap). From each method's conduction edge, 27 two-electron levels of added O, and of N, F or Cl in an O's place, lay on average 0.60 eV higher in r²SCAN than in the RPA with G₀W₀'s edge, and 0.42 higher in HSE06 (20 and 14% of G₀W₀'s gap). DD-PBE0's and HISS's differed from the RPA's by 2 and 4% of it (root mean squares).", "lab_check": "No energy or level of this defect in an amorphous film was compared with a measurement, so those and their trends with composition are unchecked. In crystals, the enthalpies of making ZnF₂ and GaF₃ from their metals' oxides and F₂, with O₂ given off, were compared with measured ones, at 298 K and with r²SCAN's harmonic modes. HSE06's were 2.5% off (0.05 eV for each F; a root mean square), within our bar of 0.2 eV, r²SCAN's and DD-PBE0's 3%, and HISS's 6%. In crystalline In₂O₃ and ZnO, r²SCAN's search found no form that traps further electrons. That agrees with measured films of In₂O₃ and (Mg,Zn)O, in which F is a shallow donor, though most of their F gives no carrier. HSE06's gap of amorphous InGaZnO₄ is 21% under measured ones, and DD-PBE0's and HISS's are 8 to 9% over.", "cell": {"atoms": "In36 Ga18 Zn18 O99", "side_Å": 13.01, "film's_density_g/cm³": 6.1}, "site": "cell 2, site 107 (In3Zn), an O that was chosen at random, apart from its cell's others", "that_O_in_the_perfect_film": {"its_metals_(and_how_many_O_each_has)": "Zn at 1.94 Å (4 O), In at 2.12 Å (6 O), In at 2.14 Å (6 O), In at 2.19 Å (6 O)", "Bader_charge_e": -1.28, "electron's_potential_energy_over_the_mean_at_O_eV": -0.26, "atoms_within_3.5_Å_of_it_xyz": "O 0.00 0.00 0.00; Zn 0.73 -0.62 -1.68; In -0.29 -1.82 1.04; In -2.01 0.74 -0.01; In 1.45 0.92 1.37; O -1.97 -0.73 1.86; O 0.81 -0.78 2.59; O 0.60 -2.49 -1.27; O -1.92 0.35 -2.22; O -0.08 2.20 2.00; O 1.79 2.41 -0.06; O 2.72 0.12 -1.48; O -1.81 2.84 -0.33; O 0.71 0.18 -3.40"}, "cell's_gap_eV": {"r²SCAN": 1.25, "HSE06": 2.3, "DD-PBE0": 3.16, "HISS": 3.23, "HSE06, relaxed": 2.42}, "calculated_static_permittivity_in_the_correction": 13.8, "charges": [{"charge": "+1", "starting_structures": "22", "it_is": "a fluoride ion", "its_anions": [{"atom": "F", "its_metals_(and_how_many_O_each_has)": "Zn at 2.11 Å (3 O), In at 2.26 Å (5 O), In at 2.27 Å (5 O), In at 2.38 Å (5 O)", "Bader_charge_e": -0.8}], "from_the_chosen_site_Å": 0.11, "film's_change": {"furthest_move": "Zn by 0.24 Å"}, "atoms_within_3.5_Å_xyz": "F 0.00 0.00 0.00; Zn 0.78 -0.83 -1.78; In -0.29 -1.93 1.13; In -2.15 0.70 0.01; In 1.57 0.90 1.55; O -1.94 -0.72 1.78; O 0.51 -2.50 -1.01; O 0.80 -0.81 2.59; O -1.89 0.24 -2.12; O 1.76 2.29 0.02; O -0.03 2.11 2.09; O 2.67 0.02 -1.42; O -1.81 2.77 -0.23; O 0.70 0.15 -3.35", "its_own_atoms'_wavenumbers_cm⁻¹": [325, 288, 269], "formation_energy_eV": {"r²SCAN": -0.89, "HSE06": -0.65, "DD-PBE0": -0.28, "HISS": -0.22, "HSE06, relaxed": -0.61}, "of_which_the_images'_correction_in_r²SCAN_eV": 0.13, "to_add_for_a_free_energy_eV": {"against": "1 bar of F₂ and 0.2 bar of O₂", "100 °C": -0.07, "250 °C": -0.1, "400 °C": -0.13}}, {"charge": "−1", "starting_structures": "34, of which 34 shared their charge with a band, or had no bond to hold it", "no_form": "r²SCAN found none here, and the hybrids weren't tried."}], "levels_from_the_conduction_edge_eV": "None was found: in r²SCAN no form kept further electrons at the defect, so there it's probably a shallow donor.", "formation_energy_of_this_site's_bare_vacancy,_before_any_settling_elsewhere,_by_charge_eV": {"+2": {"r²SCAN": 3.76, "HSE06": 3.9, "DD-PBE0": 4.69, "HISS": 5.08, "HSE06, relaxed": 3.99}, "0": {"r²SCAN": 3.88, "HSE06": 3.63, "DD-PBE0": 3.69, "HISS": 4.12, "HSE06, relaxed": 3.62}}, "energy_of_filling_it_from_½F₂,_with_electrons_at_the_conduction_edge_eV": {"from charge 0 to +1": {"r²SCAN": -4.78, "HSE06": -4.27, "DD-PBE0": -3.97, "HISS": -4.34, "HSE06, relaxed": -4.23}, "from charge +2 to +1": {"r²SCAN": -4.66, "HSE06": -4.55, "DD-PBE0": -4.96, "HISS": -5.3, "HSE06, relaxed": -4.59}}, "if_it_parts_into_that_vacancy_and_a_distant_ion": {"added_ions_compared_in_this_cell": 2, "formation_energy_of_the_lowest_at_−1_eV": {"r²SCAN": -3.06, "HSE06": -2.98, "DD-PBE0": -3.38, "HISS": -3.64, "HSE06, relaxed": -3.01}, "its_sum_with_the_neutral_vacancy's_eV": {"r²SCAN": 0.82, "HSE06": 0.65, "DD-PBE0": 0.3, "HISS": 0.48, "HSE06, relaxed": 0.61}, "level_(+1/−1)_with_that_sum,_from_the_conduction_edge_eV": {"r²SCAN": 0.86, "HSE06": 0.65, "DD-PBE0": 0.29, "HISS": 0.35, "HSE06, relaxed": 0.61}}, "note_on_the_runs": "A run of rough relaxations has up to four, with the time of all and the steps of the longest.", "run_times": ["rough r²SCAN relaxations of a search, in our DFT code, 17 runs (171 atoms): 193 to 1,128 s each on 4 vCPUs (AMD EPYC, Intel Xeon).", "relaxations with a learned potential, and not DFT (171 atoms): 7 s on one shared H100.", "r²SCAN relaxation and single point, in our DFT code, 2 runs (171 atoms): 236 to 267 s each on 8 vCPUs (AMD EPYC).", "single points in HSE06, DD-PBE0, HISS, with the search for lower states, in our DFT code, 2 runs (171 atoms): 44 to 49 s each on one H100.", "HSE06 relaxation and single point, in our DFT code (171 atoms): 24 s on one H100.", "r²SCAN force constants by finite differences, in our DFT code, 2 runs (171 atoms): 286 to 425 s each on 8 vCPUs (AMD EPYC, Intel Xeon).", "the molecule F₂ in each method, with its modes, in our DFT code (2 atoms): 270 s on 8 vCPUs (AMD EPYC).", "the molecule O₂ in each method, in our DFT code (2 atoms): 291 s on 8 vCPUs (AMD EPYC).", "rough r²SCAN relaxations of a search, in our DFT code (171 atoms): 37 s on 8 vCPUs (AMD EPYC).", "HSE06 relaxation and single point, in our DFT code (171 atoms): 21 s on one H200.", "single points in r²SCAN, HSE06, DD-PBE0, HISS, with the search for lower states, in our DFT code (171 atoms): 126 s on one H200.", "single points in HSE06, with the search for lower states, in our DFT code (171 atoms): 46 s on one H200."]}